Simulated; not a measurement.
{"formula": "FeNiRh2Pt", "space_group": "P2_1/m", "property": "relaxed structure and formation energy", "method": {"name": "r²SCAN", "program": "dft", "known_error": "On magnetic metals in our tests, it missed measured formation enthalpies by 0.08 eV per atom and volumes by 2% on average. Its competing phases and elements may have used any of our builds. Put on one zero, their energies agreed within 0.13 meV per atom in nine of ten, but about one magnetic run in fifty ended in another state."}, "notes": ["A learned potential took the relaxation's first steps, and DFT finished it. No distortion of lower symmetry was looked for, except any that an order of spins or orbitals brings, so the crystal may be unstable against one.", "The values with spin–orbit coupling rest on a further run, with no atom moved and the spins started along c. All the others leave it out.", "The hull is built from a list of measured and predicted phases of these elements, in the same method. Most of those were relaxed by a learned potential and then loosely by DFT, which in a few left the potential's cell as it was.", "In our tests the cohesive energies of 22 transition metals missed by 0.4 eV per atom on average, and a compound carries its elements' errors in proportion.", "The states at the Fermi level are averaged over about 0.1 eV.", "A label such as Rh1 counts that element's sites, in the structure's order.", "Our list of phases has no other structure of this formula, so none was compared.", "r²SCAN puts the magnetic metals Cr, Fe and Co too low in energy beside many of their compounds, so one that has been made can seem unstable, most of all where that element is among its competing phases. In our tests, the formation energies of CoSb, Co₂P, Zr₂Co, HfCo₂, FeGe, FeSi and Cr₃Si lay about 0.1 to 0.2 eV per atom above measured ones, but those of Pt's alloys with Cr or Fe (CrPt₃, FePt, FePt₃ and Fe₃Pt) lay about as far below.", "r²SCAN can give a metal moments that are too large, or that the real one lacks, and can choose the wrong order."], "values": {"formation_energy_eV_per_atom": -0.119, "energy_above_hull_meV_per_atom": 66, "cohesive_energy_eV_per_atom": 5.3, "band_gap_eV": 0.0, "states_at_fermi_level_per_eV_per_atom": 0.7, "unenhanced_sommerfeld_coefficient_mJ_per_K2_per_mol_of_atoms": 1.65, "density_g_per_cm3": 12.86, "volume_Å3_per_atom": 13.31, "magnetic_order": "antiferromagnetic", "kind_of_order_is_decided_in_this_method": true, "net_moment_μB_per_formula_unit": 0.0, "formation_energy_with_spin_orbit_eV_per_atom": -0.115, "band_gap_with_spin_orbit_eV": 0.0, "states_at_fermi_level_with_spin_orbit_per_eV_per_atom": 0.73, "dimensions_of_bonding": 3, "is_polar": false, "nearest_neighbours_Å": {"Fe–Rh": 2.49, "Ni–Pt": 2.57, "Ni–Rh": 2.57}, "neighbours": {"Fe": "6 Rh (1 at 2.49, 4 at 2.60 and 1 at 2.62 Å), 1 Pt at 2.61 Å, 3 Ni (2 at 2.63 and 1 at 2.68 Å) and 2 Fe at 2.73 Å [cuboctahedron]", "Ni": "4 Rh (1 at 2.57, 2 at 2.59 and 1 at 2.74 Å), 3 Pt (1 at 2.57 and 2 at 2.61 Å), 3 Fe (2 at 2.63 and 1 at 2.68 Å) and 2 Ni at 2.74 Å [cuboctahedron]", "Rh1": "1 Ni at 2.57 Å, 3 Fe (2 at 2.60 and 1 at 2.62 Å), 5 Rh (1 at 2.64, 2 at 2.67 and 2 at 2.75 Å) and 3 Pt (2 at 2.70 and 1 at 2.73 Å) [cuboctahedron]", "Rh2": "3 Fe (1 at 2.49 and 2 at 2.60 Å), 3 Ni (2 at 2.59 and 1 at 2.74 Å), 3 Rh (1 at 2.64 and 2 at 2.75 Å) and 3 Pt (2 at 2.73 and 1 at 2.87 Å) [cuboctahedron]", "Pt": "3 Ni (1 at 2.57 and 2 at 2.61 Å), 1 Fe at 2.61 Å, 6 Rh (2 at 2.70, 3 at 2.73 and 1 at 2.87 Å) and 2 Pt at 2.78 Å [cuboctahedron]"}, "lowest_mixture_of_other_formulas": [{"formula": "FeRh7", "space_group": "Fm-3m", "share_of_atoms": 0.4, "formation_energy_eV_per_atom": -0.065, "structure_is_from": "Alexandria"}, {"formula": "Fe2Ni2RhPt3", "space_group": "Pmmm", "share_of_atoms": 0.4, "formation_energy_eV_per_atom": -0.277, "structure_is_from": "our own calculations"}, {"formula": "FeNi2Pt", "space_group": "P4/mmm", "share_of_atoms": 0.2, "formation_energy_eV_per_atom": -0.242, "structure_is_from": "Alexandria"}], "energy_above_that_mixture_meV_per_atom": 66}, "structure": {"cell": {"a": 5.872, "b": 3.79, "c": 5.983, "beta": 89.39}, "sites": [["Fe", "2e", 0.1574, 0.25, 0.0546], ["Ni", "2e", 0.9477, 0.25, 0.6582], ["Rh", "2e", 0.5552, 0.25, 0.8514], ["Rh", "2e", 0.7729, 0.25, 0.2348], ["Pt", "2e", 0.3347, 0.25, 0.452]], "relaxed_in": "r²SCAN", "before_relaxation": {"source": "a calculated one from the Alexandria database", "space_group": "P2_1/m", "cell": {"a": 5.884, "b": 3.83, "c": 6.023, "beta": 90.29}, "sites": [["Fe", "2e", 0.1519, 0.25, 0.0507], ["Ni", "2e", 0.9491, 0.25, 0.6619], ["Rh", "2e", 0.5526, 0.25, 0.8537], ["Rh", "2e", 0.7695, 0.25, 0.2422], ["Pt", "2e", 0.3338, 0.25, 0.4472]]}}, "notes_on_the_results": {"notes": ["The formation energy is relative to ferromagnetic bcc Fe, ferromagnetic fcc Ni, fcc Rh and fcc Pt."]}, "run_times": {"relaxation_and_ground_state": ["The learned potential PET-OMat, first guess at the structure, which DFT may not use (10 atoms): 8 s on 4 vCPUs (AMD EPYC).", "r²SCAN single point, 2 runs (10 atoms): 14 s (240 k-points, light settings) and 25 s (72 k-points, spin-polarised) on 4 vCPUs (Intel Xeon).", "r²SCAN single point, 19 runs (spin-polarised): from 8 s (10 atoms, 240 k-points, light settings) to 58 s (20 atoms, 324 k-points) on 16 vCPUs (Intel Xeon), summing to 8.2 min.", "r²SCAN relaxation, 4 runs (spin-polarised): from 31 s (10 atoms, 294 k-points, 6 steps) to 59 s (20 atoms, 160 k-points, 6 steps) on 16 vCPUs (Intel Xeon), summing to 2.9 min.", "r²SCAN single point with band energies (20 atoms, 324 k-points, bands at 244 k-points, spin-polarised): 2.5 min on 16 vCPUs (Intel Xeon).", "r²SCAN single point with density of states (20 atoms, 72 k-points, 576-point k-mesh for the density of states, spin-polarised): 2.0 min on 16 vCPUs (Intel Xeon).", "r²SCAN+SOC single point with density of states (20 atoms, 72 k-points, 576-point k-mesh for the density of states): 3.1 min on 16 vCPUs (Intel Xeon).", "Together these used 5.0 vCPU-hours."]}}